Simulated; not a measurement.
{"formula": "ZnSc2O4", "space_group": "Fd-3m", "property": "effective masses", "method": {"name": "r²SCAN without spin–orbit coupling or phonons, as the bare bands' conductivity masses, averaged over each edge's carriers at 300 K", "program": "The DFT code and BoltzTraP2 26.3.1", "known_error": "In our tests against HSE06 with spin–orbit coupling, r²SCAN's mean masses were 8% off for the electrons of 12 semiconductors and 13% off for the holes of nine, which were mostly too light."}, "notes": ["The distance to the next band is the least at one k-point, among the states within 0.1 eV of the edge.", "The remaining notes are on the crystal's structure and ground state.", "The gap in r²SCAN is typically 20 to 30% too narrow, by our tests."], "structure": {"origin_choice": 2, "cell": {"a": 8.727}, "sites": [["Zn", "8a", 0.125, 0.125, 0.125], ["Sc", "16d", 0.5, 0.5, 0.5], ["O", "32e", 0.2587, 0.2587, 0.2587]], "relaxed_in": "r²SCAN", "starting_structure": "a calculated one from the Open Quantum Materials Database"}, "values": {"electron_mass_mₑ": 0.5, "electron_density_of_states_mass_mₑ": 0.48, "effective_density_of_conduction_states_at_300_K_per_cm3": 8.4e+18, "conduction_bottom_at": "Γ", "distance_to_the_next_conduction_band_eV": 0.54, "hole_mass_mₑ": 1.9, "hole_density_of_states_mass_mₑ": 5.4, "effective_density_of_valence_states_at_300_K_per_cm3": 3.1e+20, "valence_top_at": "Γ", "distance_to_the_next_valence_band_eV": 0.0}, "ground_state": {"method": "r²SCAN", "program": "dft", "energy_above_hull_meV_per_atom": 41, "magnetic_order": "none"}, "notes_on_the_results": {"notes": ["Three bands meet at the valence top."]}, "run_times": {"this_property": ["r²SCAN single point with band energies, 3 runs (14 atoms, 4×4×4 k-mesh): from 4 s (bands at 18 k-points) to 22 s (bands at 80 k-points) on 4 vCPUs, summing to 47 s.", "r²SCAN single point with band energies, 3 runs (14 atoms, 4×4×4 k-mesh): from 7 s (bands at 117 k-points) to 18 s (bands at 320 k-points) on 16 vCPUs, summing to 41 s.", "BoltzTraP2, band interpolation and Boltzmann transport (14 atoms, 4 bands, 211 irreducible k-points): 9 s on 4 vCPUs (AMD EPYC).", "Together these used 15 vCPU-minutes."]}}